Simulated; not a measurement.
{"film": "amorphous In–Ga–Zn oxide (In:Ga:Zn = 4:1:1)", "defect": "an oxygen vacancy", "method": "Plane-wave PAW DFT in VASP 6.6.1, with the potentials In_d, Ga_d_GW, Zn, O and H, at 450 eV, in a periodic amorphous cell of about 72 metal atoms, made self-consistent at the one k-point (¼, ¼, ¼). Each run begins with a rough one in PBEsol, which in a charged cell gives a BRMIX warning, as it starts from neutral atoms. Every run is a single point at a structure that r²SCAN relaxed in our DFT code, in a cell that a learned potential had quenched. A defect's structure is a minimum from a search about one site. It needn't be the lowest there, nor its charge the stable one. The cell has one defect for about 100 O, and a uniform background cancels any charge. Its O are matched to the perfect film's by the least movement, which also names any vacant site, and a distance from the defect is from the nearest of that site and its H. r²SCAN and LAK are meta-GGAs, and HSE06 is a screened hybrid. A quadrupole coupling, as NMR sees it, is C_Q = eQV_zz/h, where V_zz is the largest principal value in size of the electric field gradient at the nucleus, with the atoms at rest and no spin. η is that tensor's asymmetry, from 0 to 1, and near 1 the sign of C_Q means little. Q is 2.85783 for ²H, −25.58 for ¹⁷O, 772 for ¹¹⁵In, 107 for ⁷¹Ga and 122 for ⁶⁷Zn, in mb (Pyykkö, Mol. Phys. 116, 1328, 2018), the last good to 8%. The cores are frozen, so their polarisation is left out. The atoms described are any H, any hydroxyl's O, the nearest metal to any H on metal and, where electrons are trapped, the nearby metal or pair of metals whose spheres gain most s electrons in r²SCAN. Beside an H, those must also match the metals that hold the electrons in our DFT code. If that leaves no O or no metal, the most changed one is added, which is that within 4 Å whose 1s level the defect moves most, up or down. In, Ga and Zn count as bonded to O within 2.65, 2.35 and 2.5 Å, and to H within 2.45, 2.2 and 2.25, and H to O within 1.3.", "film's_making": "The film is modelled by 7 cubic, periodic and stoichiometric cells of 174 atoms, with no surface and no hydrogen of their own. A learned potential cooled each from a melt, at 10 K/ps from 1,900 to 700 K, at no pressure. 1 more of this film's cells was dropped for beginning to crystallise. r²SCAN relaxed the cells to zero pressure, though a cube keeps a shear stress of about 1 GPa, and aged them: it put a vacancy (neutral, and +2) or a proton at each O, or a hydride beside each metal atom, relaxed, undid that and relaxed again, and kept any form that was over 0.04 eV lower with no O–O or metal–metal bond. A wider search can still find lower ones. A sputtered or ALD film isn't made so, and its structure may differ.", "known_errors": "Against PySCF's r²SCAN with all electrons in 11 small molecules, the gradients at In, Ga and Zn were on average 10 to 12% too small with the usual potentials, and 2 to 4% with semicore ones, which free the next s and p shells. With either they were about 4% too small at O, and 3% too large at H. In four cells of amorphous InGaZnO₄, semicore potentials raised In's by 10%, Ga's by 9% and Zn's by 4%. No value here is corrected for that. In five defects' cells with the usual potentials, a cutoff of 600 eV or four k-points moved an element's in r²SCAN by under 1% on average. No larger cell was tried, and no second code has repeated a film.", "lab_check": "Against seven measured couplings of Zn, Ga and O in crystalline oxides and hydroxides, r²SCAN's median miss was 20%, which misses our bar of 15%, LAK's 20% and HSE06's 18%. r²SCAN's were 20 to 26% too small at three Ga, 43% at the one Zn, and up to 17% too large at three O. With semicore potentials, which we tried afterwards, its median miss was 18%. We found none at In or H, or in a film.", "series": "Quadrupole couplings: oxygen vacancies in amorphous In–Ga–Zn oxide (In:Ga:Zn = 4:1:1)", "cell": {"name": "cell 7, site 130", "atoms_with_no_defect": "In48 Ga12 Zn12 O102", "side_Å": 13.24, "film's_density_g/cm³": 6.37}, "charge": "0", "metals_about_the_vacant_site_in_the_perfect_film": "In4", "atoms_within_4_Å_of_the_defect_or_described_below,_by_their_numbers_in_this_cell,_xyz_in_Å": "the vacant site: 0.00 0.00 0.00; In 4: -0.81 -1.30 -0.52; In 22: 1.29 0.64 -1.29; In 26: -0.90 1.36 1.20; O 138: 1.05 0.88 1.95; In 40: 1.94 -1.10 1.45; O 125: 0.73 -2.63 0.34; O 161: 0.80 2.61 -0.58; O 110: 2.76 -0.52 -0.37; O 134: -2.47 -0.17 -1.62; O 113: -1.97 0.24 2.55; O 156: -2.56 -2.10 0.32; O 153: 0.94 -0.01 -3.21; O 151: -0.63 -2.53 -2.20; O 77: -2.33 2.53 -0.01; O 84: 0.52 -1.69 3.05; In 23: 1.77 2.81 1.46; Zn 68: -2.90 1.75 -1.78; O 88: -0.45 3.39 1.81; Ga 51: -3.80 -0.95 -0.44", "about_this_form": ["The perfect film here is a lower form of the cell, to which the search for this defect led."], "nuclei": [{"nucleus": "¹⁷O of atom 138", "is": "the most changed O within 4 Å", "neighbours_(and_how_many_O_each_metal_has)": "In at 2.12 Å (6 O), In at 2.15 Å (4 O), In at 2.22 Å (6 O), In at 2.33 Å (5 O)", "from_the_defect_Å": 2.38, "in_the_perfect_film": "In at 2.09 Å (6 O), In at 2.16 Å (5 O), In at 2.18 Å (5 O), In at 2.26 Å (7 O)", "moved_from_there_Å": 0.26, "in_the_perfect_film_in_r²SCAN": {"C_Q_MHz": -2.39, "η": 0.66}, "C_Q_MHz": {"r²SCAN": 2.55, "LAK": 2.3, "HSE06": 2.72}, "η": {"r²SCAN": 0.6, "LAK": 0.65, "HSE06": 0.63}}, {"nucleus": "¹¹⁵In of atom 4", "is": "a metal with a share of the trapped electrons", "neighbours": "O at 2.09, 2.10, 2.21 and 2.29 Å; nearest metal In at 2.97 Å", "from_the_defect_Å": 1.62, "in_the_perfect_film": "O at 2.04, 2.04, 2.05, 2.11 and 2.30 Å; nearest metal Ga at 2.97 Å", "moved_from_there_Å": 0.45, "s_electrons_gained_in_r²SCAN": 0.09, "in_the_perfect_film_in_r²SCAN": {"C_Q_MHz": 149, "η": 0.8}, "C_Q_MHz": {"r²SCAN": -186, "LAK": -204, "HSE06": -201}, "η": {"r²SCAN": 0.73, "LAK": 0.65, "HSE06": 0.71}}, {"nucleus": "¹¹⁵In of atom 22", "is": "a metal with a share of the trapped electrons", "neighbours": "O at 2.06, 2.10, 2.15 and 2.35 Å; nearest metal In at 2.97 Å", "from_the_defect_Å": 1.94, "in_the_perfect_film": "O at 2.05, 2.10, 2.10, 2.15 and 2.30 Å; nearest metal Ga at 3.05 Å", "moved_from_there_Å": 0.16, "s_electrons_gained_in_r²SCAN": 0.05, "in_the_perfect_film_in_r²SCAN": {"C_Q_MHz": -93, "η": 0.7}, "C_Q_MHz": {"r²SCAN": 132, "LAK": 119, "HSE06": 138}, "η": {"r²SCAN": 0.44, "LAK": 0.46, "HSE06": 0.44}}], "other_atoms_within_4_Å": {"columns": "the atom (and its neighbours), its distance from the defect in Å, C_Q in MHz in the perfect film in r²SCAN, the same here in r²SCAN, LAK and HSE06, and η here in r²SCAN", "rows": ["In 26 (4 O, was 5 O) 2.02 -94 165 155 173 0.45", "In 40 (6 O, was 7 O) 2.66 -182 133 131 139 0.68", "O 125 (In4) 2.75 3.00 -3.02 -2.86 -3.14 0.74", "O 161 (In4) 2.79 -2.59 -2.83 -2.67 -2.93 0.52", "O 110 (In3) 2.84 3.81 4.27 3.92 4.48 0.22", "O 134 (In2GaZn) 2.96 2.34 -1.88 -1.95 -1.94 0.97", "O 113 (In3) 3.23 5.18 5.36 4.92 5.67 0.38", "O 156 (In2Ga) 3.32 5.36 5.21 4.75 5.52 0.13", "O 153 (In2Ga) 3.35 5.88 5.82 5.33 6.13 0.13", "O 151 (In4) 3.41 2.91 3.56 3.37 3.75 0.51", "O 77 (In3Zn) 3.44 -1.46 -2.01 -1.86 -2.13 0.17", "O 84 (In3) 3.53 4.12 3.60 3.25 3.91 0.61", "In 23 (6 O) 3.63 -286 -240 -239 -253 0.71", "Zn 68 (4 O) 3.83 -13.1 -15.5 -15.7 -16.1 0.17", "O 88 (In4) 3.87 -1.76 -1.89 -1.79 -2.03 0.67", "Ga 51 (4 O) 3.94 18.2 20.5 20.6 21.1 0.76"]}, "run_times": ["r²SCAN ground state, with core levels and field gradients, in VASP, 2 runs (173 to 174 atoms): 468 to 835 s each on 16 vCPUs (AMD EPYC).", "LAK ground state, with core levels and field gradients, in VASP (173 atoms): 804 s on 16 vCPUs (AMD EPYC).", "HSE06 ground state, with core levels and field gradients, in VASP (173 atoms): 3,268 s on 16 vCPUs (AMD EPYC)."]}